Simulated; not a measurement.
{"formula": "Tl2CuF8", "space_group": "C2/m", "property": "relaxed structure and formation energy", "method": {"name": "r²SCAN+U (U = 3 eV on Cu)", "program": "our DFT code", "known_error": "On oxides, oxysalts and halides of mono- and divalent Cu in our tests, each left out of the fit of its elements' energies, it missed measured formation enthalpies by 0.02 eV per atom on average. Its competing phases and elements may have used any of our builds. Put on one zero, their energies agreed within 0.13 meV per atom in nine of ten, but about one magnetic run in fifty ended in another state."}, "notes": ["A learned potential took the relaxation's first steps, and DFT finished it. No distortion of lower symmetry was looked for, except any that an order of spins or orbitals brings, so the crystal may be unstable against one.", "The values with spin–orbit coupling rest on a further run, with no atom moved and the spins started along c. All the others leave it out. In our tests on six compounds, our DFT code and VASP differed by 0.01 eV per atom on average in the coupling's effect on the formation energy.", "The hull is built from a list of measured and predicted phases of these elements, in the same method. Most of those were relaxed by a learned potential and then loosely by DFT, which in a few left the potential's cell as it was.", "The energies of the metals with a U, and of O₂, F₂ and Cl₂, each have a shift that is fitted to measured formation enthalpies.", "A label such as F1 counts that element's sites, in the structure's order.", "The formation energy is relative to hcp Tl, Cu's fitted energy and F₂'s fitted energy.", "Our list of phases has no other structure of this formula, so none was compared.", "Its gap is called direct or indirect in the zone of the magnetic cell, which is twice as large as the crystal's primitive cell and folds its bands.", "In our tests on five chlorides and bromides, the gap in r²SCAN with a U was up to 1.5 eV too narrow. We have tested no fluoride, whose gap may be several eV too narrow.", "r²SCAN+U can choose the wrong magnetic order, or give one to a crystal that really has none.", "Where Cu is beyond divalent, the gap and the moments can be false: r²SCAN with a U gave both to LaCuO₃, whose films are paramagnetic metals (Wang et al., arXiv:2504.07369, 2025)."], "caution": "Some of these results are doubtful; see the notes after them.", "structure": {"cell": {"a": 9.128, "b": 6.887, "c": 4.775, "beta": 105.59}, "sites": [["Tl", "4i", 0.3235, 0, 0.5979], ["Cu", "2a", 0, 0, 0], ["F", "4i", 0.1242, 0, 0.75], ["F", "4i", 0.4273, 0, 0.2215], ["F", "8j", 0.152, 0.1947, 0.2622]], "relaxed_in": "r²SCAN+U (U = 3 eV on Cu)", "before_relaxation": {"source": "a calculated one from the Alexandria database", "space_group": "C2/m", "cell": {"a": 9.228, "b": 7.014, "c": 4.911, "beta": 106.01}, "sites": [["Tl", "4i", 0.3233, 0, 0.5952], ["Cu", "2a", 0, 0, 0], ["F", "4i", 0.1284, 0, 0.76], ["F", "4i", 0.4273, 0, 0.2249], ["F", "8j", 0.1475, 0.1925, 0.2643]]}}, "values": {"formation_energy_eV_per_atom": -1.964, "energy_above_hull_meV_per_atom": 19, "band_gap_eV": 1.35, "gap_is_direct": false, "least_direct_gap_eV": 1.81, "density_g_per_cm3": 7.17, "volume_Å3_per_atom": 13.14, "magnetic_order": "antiferromagnetic", "kind_of_order_is_decided_in_this_method": true, "net_moment_μB_per_formula_unit": 0.0, "formation_energy_with_spin_orbit_eV_per_atom": -1.938, "band_gap_with_spin_orbit_eV": 1.37, "dimensions_of_bonding": 3, "is_polar": false, "nearest_neighbours_Å": {"Cu–F": 1.85, "Tl–F": 2.13}, "neighbours": {"Tl": "8 F (7 at 2.13 to 2.34 and 1 at 2.87 Å)", "Cu": "6 F (2 at 1.85 and 4 at 2.09 Å, the nearest two 180° apart) [CuF₆ octahedron, uneven bonds, angles 80 to 100°]", "F1": "1 Cu at 1.85 Å and 1 Tl at 2.13 Å (Cu–F–Tl 161°)", "F2": "3 Tl (1 at 2.21, 1 at 2.25 and 1 at 2.87 Å, the nearest two 107° apart)", "F3": "1 Cu at 2.09 Å and 2 Tl at 2.20 and 2.34 Å"}, "shortest_distances_of_other_pairs_Å": {"Tl–Cu": 3.51, "Tl–Tl": 3.59}, "lowest_mixture_of_other_formulas": [{"formula": "TlF3", "space_group": "Pnma", "share_of_atoms": 0.727, "formation_energy_eV_per_atom": -2.022, "structure_is_from": "the Materials Project"}, {"formula": "CuF2", "space_group": "P2_1/c", "share_of_atoms": 0.273, "formation_energy_eV_per_atom": -1.878, "structure_is_from": "the Materials Project"}], "energy_above_that_mixture_meV_per_atom": 19}, "notes_on_the_results": {"notes": ["Through its 8 F, Tl shares edges with 4 Tl and 1 Cu, and corners with 2 Tl and 3 Cu. Through its 6 F, Cu shares edges with 2 Tl, and corners with 6 Tl.", "The relaxed crystal is itself among the listed phases, one from Alexandria.", "Occupations of the d shells' natural orbitals, out of 1 for each spin, with U = 3 eV on Cu: Cu, majority 1.00, 0.99 × 3, 0.98 and minority 1.00 × 2, 0.99 × 2, 0.19.", "The electrons with a U may settle in several states, and this is the lowest that a search found in this cell."]}, "run_times": {"relaxation_and_ground_state": ["The learned potential PET-MAD, first guess at the structure, which DFT may not use (11 atoms): 9 s on 4 vCPUs (AMD EPYC).", "Our DFT code, r²SCAN+U single point, 9 runs: from 7 s (11 atoms, 64 k-points, spin-polarised, light settings) to 34 s (22 atoms, 32 k-points, spin-polarised, light settings) on 4 vCPUs, summing to 2.3 min.", "Our DFT code, r²SCAN+U single point, 4 runs (spin-polarised): from 6 s (22 atoms, 32 k-points, light settings) to 38 s (22 atoms, 144 k-points) on 16 vCPUs (Intel Xeon), summing to 66 s.", "Our DFT code, r²SCAN+U search for the lowest filling of the orbitals, 2 runs (spin-polarised, light settings): 7 s (11 atoms, 30 k-points) and 15 s (22 atoms, 15 k-points) on 4 vCPUs (AMD EPYC).", "Our DFT code, r²SCAN+U relaxation (11 atoms, 147 k-points, spin-polarised, 8 steps): 26 s on 16 vCPUs (AMD EPYC).", "Our DFT code, r²SCAN+U single point with band energies, 3 runs (22 atoms, spin-polarised): from 8 s (3×3×3 k-mesh, bands at 12 k-points) to 69 s (144 k-points, bands at 84 k-points) on 16 vCPUs (Intel Xeon), summing to 1.8 min.", "Our DFT code, r²SCAN+U+SOC single point with band energies (22 atoms, 3×3×3 k-mesh, bands at 12 k-points): 32 s on 16 vCPUs (Intel Xeon).", "Together these used 73 vCPU-minutes."]}}